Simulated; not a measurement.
{"formula": "RbLiCuBr4", "space_group": "P-1", "property": "electric field gradients and quadrupole couplings", "method": {"name": "r²SCAN+U+rVV10 (U = 3 eV on Cu)", "program": "dft", "known_error": "In our tests on 74 crystals, none a known magnet or with a U, 83 quadrupole couplings lay typically 10% from the measured ones, but small ones can be far off, and in four salts with nearly degenerate d orbitals Fe's Mössbauer splittings were mostly 1.6 to 3 times too large."}, "notes": ["The gradients are for atoms at rest. Vzz is the tensor's principal value of largest size. A coupling is the size of eQVzz/h, for the isotope's tabulated quadrupole moment Q (Stone, IAEA, INDC(NDS)-0833, 2021). A site's number counts its element's sites in the structure's order.", "The gradients are those of the magnetic state, whose order, uneven filling of the orbitals or slight distortion can give a site a gradient or an asymmetry that the structure's symmetry forbids. Where it makes a site's atoms differ, the largest is given. An NQR line leaves out the hyperfine field of that order, which would split it.", "The remaining notes are on the crystal's structure and ground state.", "In our tests on five chlorides and bromides, the gap in r²SCAN with a U was up to 1.5 eV too narrow.", "r²SCAN+U+rVV10 can choose the wrong magnetic order, or give one to a crystal that really has none.", "With a U, an order of the d orbitals can distort a crystal far more than it really does."], "caution": "The crystal's structure or ground state is in some doubt; see the notes after the results.", "values": {"sites": {"Rb": {"Vzz_1e21_V_per_m2": 1.85, "asymmetry": 0.27, "isotope": "87Rb", "quadrupole_coupling_size_MHz": 5.98, "highest_NQR_line_MHz": 3.03}, "Li": {"Vzz_1e21_V_per_m2": -0.081, "asymmetry": 0.64, "isotope": "7Li", "quadrupole_coupling_size_MHz": 0.078, "highest_NQR_line_MHz": 0.042}, "Cu": {"Vzz_1e21_V_per_m2": -12.4, "asymmetry": 0.06, "Vzz_axis": "at 68° to its shortest bond (to Br)", "isotope": "63Cu", "quadrupole_coupling_size_MHz": 65.9, "highest_NQR_line_MHz": 33.0}, "Br1": {"Vzz_1e21_V_per_m2": 25.1, "asymmetry": 0.1, "isotope": "79Br", "quadrupole_coupling_size_MHz": 187, "highest_NQR_line_MHz": 93.7}, "Br2": {"Vzz_1e21_V_per_m2": 25.6, "asymmetry": 0.12, "isotope": "79Br", "quadrupole_coupling_size_MHz": 191, "highest_NQR_line_MHz": 95.9}, "Br3": {"Vzz_1e21_V_per_m2": 24.4, "asymmetry": 0.38, "isotope": "79Br", "quadrupole_coupling_size_MHz": 182, "highest_NQR_line_MHz": 93.3}, "Br4": {"Vzz_1e21_V_per_m2": 22.8, "asymmetry": 0.13, "isotope": "79Br", "quadrupole_coupling_size_MHz": 170, "highest_NQR_line_MHz": 85.4}}}, "structure": {"cell": {"a": 6.555, "b": 7.674, "c": 8.776, "alpha": 105.96, "beta": 104.36, "gamma": 94.95}, "sites": [["Rb", "2i", 0.2004, 0.1834, 0.3599], ["Li", "2i", 0.206, 0.3592, 0.8655], ["Cu", "2i", 0.3401, 0.6922, 0.2205], ["Br", "2i", 0.0784, 0.779, 0.0277], ["Br", "2i", 0.1185, 0.6325, 0.3841], ["Br", "2i", 0.3646, 0.074, 0.7307], ["Br", "2i", 0.4843, 0.5687, 0.8014]], "relaxed_in": "r²SCAN+U+rVV10 (U = 3 eV on Cu)", "starting_structure": "a calculated one from the Alexandria database"}, "ground_state": {"method": "r²SCAN+U+rVV10", "program": "dft", "energy_above_hull_meV_per_atom": 41, "magnetic_order": "antiferromagnetic"}, "notes_on_the_results": {"notes": ["By Löwdin's projections, Cu's d orbitals hold 9.53 electrons, and dxy + dx²−y² − (dxz + dyz)/2 − dz² is −0.44, with z along the axis of Vzz. These counts move charge from anions to cations, so they compare only between sites with like neighbours, and to about 0.03 electron. A positive imbalance makes Vzz more positive, but uneven p orbitals, which aren't counted, often outweigh it.", "The remaining notes are on the crystal's structure and ground state.", "The crystal's relaxation began in space group P2_1/m with 14 atoms in the primitive cell, and didn't keep that symmetry.", "The pattern of the opposed spins is in doubt, since the order that was lowest in rougher runs seems to lack a change of structure by which the ground state gained.", "The electrons with a U may settle in several states, and this is the lowest that a search found in this cell."]}, "run_times": {"this_property": ["r²SCAN+U+rVV10 single point with electric field gradients (28 atoms, 48 k-points, spin-polarised): 2.7 min on 16 vCPUs (Intel Xeon).", "r²SCAN+U+rVV10 single point (28 atoms, 48 k-points, spin-polarised): 1.8 min on 16 vCPUs (AMD EPYC).", "Together these used 72 vCPU-minutes."]}}